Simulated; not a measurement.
{"formula": "CaZr2Rh3", "space_group": "P4/mmm", "property": "optical response and colour of a metal", "method": {"name": "r²SCAN", "program": "dft", "known_error": "In our tests on 21 metals, its reflectance near 633 nm missed the measured one by 4 percentage points in the median, but by 19 to 28 in copper, TiN and AuAl₂, and in an earlier test by 38 in VN."}, "notes": ["The spectrum is that of independent particles, without local fields or spin–orbit coupling. The free electrons' damping isn't calculated, but taken as 0.1 eV. The transitions between bands are smeared by 0.1 eV, and their lifetimes, which would smooth peaks and dips, are left out.", "A reflectance is a flat surface's at normal incidence, and the colour is that of its mirror reflection in daylight. They and ε are means over polarisations. The film is free-standing and has that mean ε, and the sunlight is AM1.5G. The sphere is far smaller than the wavelength, and a value for a range is a mean over photon energy. The dip is the lowest clear local minimum from 390 to 750 nm, and its place is only rough.", "The lowest plasmon is taken as the first energy at which ε₁ rises through zero with an ε₂ under 2, or under 5 if that zero is sharp. The strongest peak of energy loss can lie far higher. Over 8 eV ε₁ often grazes zero, so the plasmon can be many eV wide, and another zero could have counted. Its energy hasn't been tested against measurement."], "structure": {"cell": {"a": 3.28, "c": 10.456}, "sites": [["Ca", "1a", 0, 0, 0], ["Zr", "2g", 0, 0, 0.3374], ["Rh", "1d", 0.5, 0.5, 0.5], ["Rh", "2h", 0.5, 0.5, 0.2031]], "relaxed_in": "r²SCAN", "starting_structure": "a calculated one from the Alexandria database"}, "values": {"unscreened_plasma_energy_of_free_electrons_eV": 4.28, "least_unscreened_plasma_energy_over_polarisations_eV": 3.82, "polarisation_of_plasmon_and_onset": "along c", "lowest_plasmon_eV": 11.11, "interband_onset_eV": null, "reflectance_percent": {"450 nm": 39, "550 nm": 40, "633 nm": 44, "650 nm": 46}, "permittivity_at_633_nm": {"ε1": -0.45, "ε2": 11}, "dip_in_reflectance": {"wavelength_nm": 480, "reflectance_percent": 37}, "interband_ε2": {"0.5 eV": 67, "0.75 eV": 45, "1 eV": 34, "1.25 eV": 23, "1.5 eV": 16, "2 eV": 10, "3 eV": 12, "5 eV": 13}, "plasmonic_quality_−ε1/ε2_at_633_nm": 0.04, "colour_CIELAB": {"L*": 69, "a*": 3, "b*": 1, "C*": 4}, "sunlight_absorbed_by_an_opaque_piece_percent": 44, "daylight_through_a_10_nm_film_percent": 39, "width_of_hyperbolic_range_eV": 0.0, "absorption_of_a_small_sphere_in_water_um2_per_um3": {"400 to 700 nm": 16, "700 to 1350 nm": 7.2}, "mean_interband_ε2_from_800_to_2500_nm": 35}, "ground_state": {"method": "r²SCAN", "program": "dft", "energy_above_hull_meV_per_atom": 1, "magnetic_order": "none"}, "notes_on_the_results": {"notes": ["The free electrons' plasma energy is 4.28 eV (3.8 across c and 5.1 along c). The plasmon is given for light polarised along c, where the crystal conducts best. That polarisation's ε₁ first rises through zero at 1.86 eV, but with an ε₂ of 10 that is too damped to count as a plasmon. The lowest zero that is sharp, or has little loss, is the plasmon at 11.11 eV.", "Up to 8 eV, the mean ε₂ of the transitions between bands has a local peak of 16 at 3.4 eV. For light polarised along c, the ε₂ of the transitions between bands is already over 1 at 0.3 eV, the lowest energy that is looked at, so no onset is given. A clear window, in which it stays under 1 just above the plasmon, is looked for only where the plasmon lies under 5 eV.", "At 633 nm, by axis, ε is −1.3 + 12i across c and 1.2 + 9.6i along c. Depending on the polarisation, it reflects 47% across c and 39% along c, a contrast of 8 points.", "Between 0.5 and 5 eV, a small sphere of it in water absorbs with its most prominent peak at 2.00 eV, where its cross-section for each volume is 18 μm² per μm³ and ε is −0.73 + 11i for the polarisation that absorbs most. By 5 eV that cross-section has risen further, to 41. The sphere's plasmon needs ε₁ near −3.5 and a small ε₂.", "From 4.05 eV to 4.47 eV, ε₁ is negative for one polarisation and positive for another, and that is the widest of several such stretches. But to count as hyperbolic it has to be larger in size than ε₂ in both, and no such range is 0.05 eV wide. Within that stretch it comes nearest at 4.20 eV, where ε is −1.9 + 14i across c and 2.1 + 14i along c."]}, "run_times": {"this_property": ["r²SCAN single point with independent-particle optics (6 atoms, 588 k-points, 147-point k-mesh for the optics, 109 bands, k·p interpolation between the k-points): 52 s on 4 vCPUs (AMD EPYC)."]}}